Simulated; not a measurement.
{"formula": "MgTi2O2(PO4)2", "space_group": "P2_1/c", "property": "point defect", "of": {"defect": "interstitial Ti"}, "method": {"name": "HSE06 supercell at one k-point, with the atoms held where r²SCAN left them after a search in PBEsol, and corrected for its size", "program": "VASP 6.6.1, with our DFT code for the band gap and the permittivities, and pydefect 0.10.1 for the correction", "known_error": "This sort of defect wasn't checked systematically, but donors' levels deeper than 0.1 eV were 0.3 eV from measured ones on average, and anion vacancies' 0.5 eV."}, "notes": ["Charges from +4 to 0 were calculated, in a supercell of 90 atoms whose images lie 10.4 Å apart. There, at one mean-value k-point, away from Γ, VASP relaxed eleven defect structures with PBEsol, and then, with r²SCAN, the best at each charge that the defect held. A relaxation stops, often at its first step in the second functional, once it is predicted to gain under 4 meV more in the first or 8 meV in the second, and that gain is counted. One that runs out of steps may have up to 50 meV left. The size correction (after Kumagai and Oba) uses a static permittivity of 8.9 to 14.2 by axis.", "Where Ti has a partly filled d or f shell, its levels are less sure, since its structures and spins come from semilocal functionals, and a hybrid too can misplace such a shell.", "Each charge's spin was chosen at a k-point that splits degenerate levels, and in PBEsol unless another came close there, so a higher one may be the true one. Only its likeliest places were calculated, so a lower one may have been missed. Only the nearest neighbours are listed, so longer bonds may be left out.", "In such a compound of Ti, HSE06's gap may be too wide as well as too narrow, and the levels' depths err with it.", "The remaining notes are on the crystal's structure and ground state.", "In a wide-gap oxide of Ti, V, Nb, Ta, Mo or W, the gap in r²SCAN is typically 0 to 15% below the measured edge of absorption, by our tests."], "caution": "Some of these results are doubtful; see the notes after them.", "structure": {"cell": {"a": 7.36, "b": 7.404, "c": 7.323, "beta": 119.47}, "sites": [["Mg", "2a", 0, 0, 0], ["Ti", "4e", 0.2665, 0.2225, 0.793], ["P", "4e", 0.2444, 0.6216, 0.9947], ["O", "4e", 0.0593, 0.7481, 0.4134], ["O", "4e", 0.2139, 0.0034, 0.3136], ["O", "4e", 0.2313, 0.1607, 1.0015], ["O", "4e", 0.2592, 0.5083, 0.1768], ["O", "4e", 0.443, 0.7336, 0.0716]], "relaxed_in": "r²SCAN", "starting_structure": "a calculated one from the Materials Project"}, "values": {"host_band_gap_eV": 5.07, "stable_charges": null, "transition_levels": [{"charges": "+4/+3", "above_valence_band_eV": 1.81, "below_conduction_band_eV": 3.26}, {"charges": "+3/+2", "above_valence_band_eV": 2.46, "below_conduction_band_eV": 2.61}, {"charges": "+2/+1", "above_valence_band_eV": null, "below_conduction_band_eV": null}, {"charges": "+1/0", "above_valence_band_eV": null, "below_conduction_band_eV": null}]}, "ground_state": {"method": "r²SCAN", "program": "our DFT code", "energy_above_hull_meV_per_atom": 0, "magnetic_order": "none"}, "notes_on_the_results": {"notes": ["VASP then ran HSE06 on three of the defect's structures and on the perfect cell, with the atoms held. Those are the states that were stable in r²SCAN or might become so, with any other spin that lay lowest in PBEsol but that neither of the two could hold, and the hybrid hasn't tested any other charge. The valence-band top is the perfect cell's highest level, moved by r²SCAN's step from its k-point to the true top, and the gap of 5.1 eV is HSE06's by our DFT code.", "As the Fermi level rises through the gap, the defect's charge seems to go from +4 to +3, then +2, then +1, then 0. (+4/+3) lies 1.81 eV above the valence-band top and 3.26 eV below the conduction-band bottom. (+3/+2) lies 2.46 eV above the valence-band top and 2.61 eV below the conduction-band bottom. (+2/+1) isn't settled: at a charge of +1, its electron might trap itself in so polar a crystal, and no distortion that would trap it was calculated. (+1/0) isn't settled: at a charge of +1, its electron might trap itself in so polar a crystal, and no distortion that would trap it was calculated. It isn't known whether the defect can turn negative.", "Counting from the valence-band top, the study from r²SCAN's energies, in the same gap, has (+4/+3) at 1.90 eV; (+3/+2) at 2.45 eV; (+2/+1) not settled; (+1/0) not settled. Not all of that study's levels are settled.", "At a charge of +4, it has 6 O at 1.84 to 2.04 Å. At a charge of +3, with one unpaired electron and 66% of the atoms' spin on one Ti, it has 6 O at 1.95 to 2.05 Å. At a charge of +2, it has 6 O at 2.05 Å.", "At a charge of +4, HSE06 leaves a force of 0.9 eV/Å, net of any in the perfect cell, on an atom, so that state might gain up to some tenths of an eV by relaxing."]}, "run_times": {"this_property": ["Our DFT code, r²SCAN single point (30 atoms, 36 k-points): 15 s on 4 vCPUs (AMD EPYC).", "Our DFT code, HSE06 single point with band energies (30 atoms, 20 k-points, bands at 3 k-points): 1.8 min on 16 vCPUs (AMD EPYC).", "Our DFT code, r²SCAN single point with band energies (30 atoms, 64 k-points, bands at 4 k-points): 7 s on 16 vCPUs (AMD EPYC).", "Our DFT code, r²SCAN DFPT Γ-point phonons, permittivity and Born charges with their ground state (30 atoms, 36 k-points, further k-points of its own for the field's response): 82 s on 16 vCPUs (AMD EPYC).", "pydefect, finite-size charge corrections, 15 runs: 2 to 4 s each on 4 vCPUs (AMD EPYC), summing to 34 s.", "Its runs, timed or not, include those on the perfect crystal, and the semilocal search for the defect's structures."]}}